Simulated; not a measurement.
{"formula": "NbFeCo", "space_group": "Imma", "property": "plasma frequency and Fermi velocity", "method": {"name": "r²SCAN", "program": "The DFT code and BoltzTraP2 26.3.1", "known_error": "In our tests on 28 metals, its plasma frequencies missed the measured ones by 13% in the median and were mostly too high, most of all in the magnets Fe and FeSn, at 1.7 and 2.6 times the measured."}, "notes": ["BoltzTraP2 interpolated the bands from 1000 irreducible k-points. The sums over the Fermi surface are at 300 K, without spin–orbit coupling. The plasma frequency is Drude's, unscreened. All electrons are taken to have one mean free path λ, which isn't calculated. Correlations that make electrons heavier are left out.", "These are the figures of the magnetic order that is given, and can change much with that order.", "The remaining notes are on the crystal's structure and ground state.", "r²SCAN puts the magnetic metals Cr, Fe and Co too low in energy beside many of their compounds, so one that has been made can seem unstable, most of all where that element is among its competing phases.", "r²SCAN can give a metal moments that are too large, or that the real one lacks, and can choose the wrong order."], "structure": {"cell": {"a": 4.889, "b": 4.918, "c": 6.72}, "sites": [["Nb", "4e", 0, 0.25, 0.6291], ["Fe", "4c", 0.25, 0.25, 0.25], ["Co", "4a", 0, 0, 0]], "relaxed_in": "r²SCAN", "starting_structure": "a calculated one from the Alexandria database"}, "values": {"plasma_frequency_eV": 3.5, "rms_fermi_velocity_1e5_m_per_s": 2.83, "resistivity_times_mean_free_path_1e-16_ohm_m2": 12.1, "lowest_plasma_frequency_eV": 3.49, "highest_plasma_frequency_eV": 3.52, "resistivity_times_mean_free_path_along_best_axis_1e-16_ohm_m2": 11.9, "resistivity_times_mean_free_path_along_worst_axis_1e-16_ohm_m2": 12.5, "spin_polarisation_of_current_percent": 7}, "ground_state": {"method": "r²SCAN", "program": "dft", "energy_above_hull_meV_per_atom": 93, "magnetic_order": "ferromagnetic"}, "notes_on_the_results": {"notes": ["The plasma frequency is 3.52 eV along c, 3.50 along a and 3.49 along b, with a root mean square of 3.50.", "The resistivity times λ is 11.9 × 10⁻¹⁶ Ω m² along c, 12.0 along b and 12.5 along a, with a harmonic mean of 12.1.", "The mean plasma frequency is 2.57 eV for the majority spin and 2.39 eV for the minority spin, which add in squares. In these sums the two spins have 0.43 and 0.36 states per eV and atom, with root-mean-square velocities of 2.81 and 2.85 × 10⁵ m/s. With one relaxation time, the current's spin polarisation is 7%, in favour of the majority spin."]}, "run_times": {"this_property": ["r²SCAN single point with band energies, 6 runs (6 atoms, 10×10×10 k-mesh, spin-polarised): from 17 s (bands at 171 k-points) to 29 s (bands at 500 k-points) on 16 vCPUs (AMD EPYC), summing to 2.1 min.", "BoltzTraP2, band interpolation and Boltzmann transport, 3 runs (6 atoms, 12 bands): from 6 s (171 irreducible k-points) to 12 s (1,000 irreducible k-points) on 4 vCPUs (AMD EPYC), summing to 25 s.", "Together these used 36 vCPU-minutes."]}}